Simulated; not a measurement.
{"formula": "SiOF2", "space_group": "Pnna", "property": "Seebeck coefficient against doping and temperature", "of": {"carriers": "electrons"}, "method": {"name": "Boltzmann equation at a constant relaxation time, on r²SCAN's bands with spin–orbit coupling and without rVV10", "program": "The DFT code and BoltzTraP2 26.3.1", "known_error": "In our only tests with gaps over 1 eV in r²SCAN, on three oxides and TiCoSb, whose gaps reach 2.2 eV, it fell short of all 14 measured coefficients, typically by a third. Our checks add no k-points between the lines that a note describes, so a value can occasionally be off by several times what they show, above all where many bands cross near an edge, as in a supercell."}, "notes": ["Each mass is that of one parabolic band with as many electrons and the same conductivity or Seebeck coefficient.", "The values without an axis are for grains of all orientations side by side.", "While one sign of carrier conducts, the coefficient depends on how the relaxation time changes with energy, and not on its length. The second set of values has scattering in proportion to the density of states, which in doped crystals missed measurements by more, nearly always falling short, and sometimes had the wrong sign.", "The highest power factor is sought among the dopings of 10¹⁷ to 10²¹ per cm³ that give the coefficient the carriers' own sign, and leave the Fermi level within 0.5 eV of the gap.", "Doping only moves the Fermi level in the static crystal's bands, which is crude at 10²¹ per cm³. Phonon drag and polarons are left out, and whether the crystal can be so doped or so heated isn't calculated.", "The remaining notes are on the crystal's structure and ground state.", "The gap of a halide in r²SCAN+rVV10 is typically 25 to 35% too narrow, by our tests."], "caution": "Some of these results are doubtful; see the notes after them.", "structure": {"cell": {"a": 4.6, "b": 4.613, "c": 12.118}, "sites": [["Si", "4c", 0.25, 0, 0.1745], ["O", "4d", 0.1063, 0.25, 0.25], ["F", "8e", 0.0107, 0.6431, 0.3994]], "relaxed_in": "r²SCAN+rVV10", "starting_structure": "a calculated one from the Alexandria database"}, "values": {"net_doping_per_cm3": [1e+18, 1e+19, 1e+20, 1e+21], "seebeck_coefficient_microvolt_per_K": {"300 K": [-436, -243, -85, null], "600 K": [-526, -330, -149, null], "900 K": [-580, -382, -194, null]}, "seebeck_coefficient_with_scattering_by_density_of_states_microvolt_per_K": {"300 K": [-391, -201, -58, null], "600 K": [-480, -285, -112, null], "900 K": [-532, -336, -152, null]}, "seebeck_coefficient_by_axis_microvolt_per_K": {"a": {"300 K": [-436, -243, -85, null], "600 K": [-526, -329, -148, null], "900 K": [-579, -381, -193, null]}, "b": {"300 K": [-436, -243, -85, null], "600 K": [-526, -329, -148, null], "900 K": [-579, -382, -194, null]}, "c": {"300 K": [-435, -243, -84, null], "600 K": [-527, -330, -150, null], "900 K": [-580, -383, -195, null]}}, "conductivity_over_relaxation_time_1e18_per_ohm_m_s": {"300 K": [0.044, 0.44, 4.3, null], "600 K": [0.043, 0.43, 4.3, null], "900 K": [0.043, 0.43, 4.2, null]}, "conductivity_over_relaxation_time_by_axis_1e18_per_ohm_m_s": {"a": {"300 K": [0.043, 0.43, 4.2, null], "600 K": [0.042, 0.42, 4.2, null], "900 K": [0.042, 0.42, 4.1, null]}, "b": {"300 K": [0.047, 0.47, 4.6, null], "600 K": [0.046, 0.46, 4.6, null], "900 K": [0.046, 0.46, 4.5, null]}, "c": {"300 K": [0.041, 0.41, 4.1, null], "600 K": [0.041, 0.41, 4.1, null], "900 K": [0.041, 0.41, 4.0, null]}}, "fermi_level_above_the_conduction_band_bottom_eV": {"300 K": [-0.06, 0.0, 0.12, null], "600 K": [-0.19, -0.06, 0.1, null], "900 K": [-0.33, -0.14, 0.07, null]}, "conductivity_mass_in_electron_masses": {"300 K": [0.64, 0.64, 0.65, null], "600 K": [0.65, 0.65, 0.66, null], "900 K": [0.66, 0.66, 0.67, null]}, "seebeck_mass_in_electron_masses": {"300 K": [0.64, 0.64, 0.64, null], "600 K": [0.64, 0.64, 0.65, null], "900 K": [0.65, 0.65, 0.65, null]}, "highest_power_factor_over_relaxation_time_1e10_W_per_m_K2_s": {"300 K": 3.4, "600 K": 9.6, "900 K": 18}, "doping_at_that_power_factor_per_cm3": {"300 K": 4e+19, "600 K": 1e+20, "900 K": 2e+20}, "seebeck_coefficient_at_that_power_factor_microvolt_per_K": {"300 K": -132, "600 K": -126, "900 K": -134}, "gap_of_these_bands_eV": 7.27}, "ground_state": {"method": "r²SCAN+rVV10", "program": "dft", "energy_above_hull_meV_per_atom": 63, "magnetic_order": "none"}, "notes_on_the_results": {"notes": ["The bands have a gap of 7.27 eV, against a gap of 7.27 eV without spin–orbit coupling.", "The sums count the calculated bands' states within 1.2 eV of the band edges, with BoltzTraP2's limit on the Fermi function's argument (fd._FD_XMAX) set to 60. For the second set, our script finds the mean squared velocity at each energy in bins of 0.005 meV, on up to eight randomly shifted k-meshes.", "BoltzTraP2 interpolated the bands from 266 k-points that symmetry leaves distinct, and misses further points near the edges by about 1 meV. The crystal's lattice planes lie up to 12.1 Å apart, so each k-point near a band edge was put on a line of 12 across the zone, at right angles to those planes. As a check, the sums were repeated with lines of half as many, and with a Fourier series that is smoother from one line to the next, each time with other random shifts. That changes the given tables of Seebeck coefficients and conductivities by 3% or less, with a coefficient's size taken as at least 86 μV/K and at most 500.", "A null Seebeck coefficient at one doping is where the Fermi level would lie over 0.5 eV beyond the gap, which wasn't calculated.", "The remaining notes are on the crystal's structure and ground state.", "The crystal lies 63 meV per atom above another structure of this formula, one from our own calculations in space group P2_12_12_1."]}, "run_times": {"this_property": ["r²SCAN single point, 2 runs (16 atoms): 7 s (32 k-points) and 14 s (168 k-points) on 4 vCPUs (AMD EPYC).", "r²SCAN single point with band energies (16 atoms, 32 k-points, bands at 69 k-points): 9 s on 16 vCPUs (AMD EPYC).", "r²SCAN single point with band energies (16 atoms, 32 k-points, bands at 4 k-points): 9 s on 4 vCPUs (AMD EPYC).", "r²SCAN+SOC single point with band energies, 3 runs (16 atoms, 32 k-points): from 14 s (bands at 40 k-points) to 17 s (bands at 46 k-points) on 16 vCPUs (Intel Xeon), summing to 47 s.", "r²SCAN+SOC single point with band energies (16 atoms, 32 k-points, bands at 185 k-points): 49 s on 16 vCPUs (Intel Xeon).", "BoltzTraP2, band interpolation and Boltzmann transport, 3 runs (16 atoms, 10 bands): from 26 s (266 irreducible k-points) to 33 s (188 irreducible k-points) on 4 vCPUs (AMD EPYC), summing to 91 s.", "Together these used 36 vCPU-minutes."]}}